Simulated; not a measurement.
{"film": "amorphous In–Ga–Zn oxide (In:Ga:Zn = 3:1:2)", "defect": "an oxygen vacancy", "method": "Plane-wave PAW DFT in VASP 6.6.1, with the potentials In_d, Ga_d_GW, Zn, O and H, at 450 eV, in a periodic amorphous cell of about 72 metal atoms, made self-consistent at the one k-point (¼, ¼, ¼). Each run begins with a rough one in PBEsol, which in a charged cell gives a BRMIX warning, as it starts from neutral atoms. Every run is a single point at a structure that r²SCAN relaxed in our DFT code, in a cell that a learned potential had quenched. A defect's structure is a minimum from a search about one site. It needn't be the lowest there, nor its charge the stable one. The cell has one defect for about 100 O, and a uniform background cancels any charge. Its O are matched to the perfect film's by the least movement, which also names any vacant site, and a distance from the defect is from the nearest of that site and its H. r²SCAN and LAK are meta-GGAs, and HSE06 is a screened hybrid. A quadrupole coupling, as NMR sees it, is C_Q = eQV_zz/h, where V_zz is the largest principal value in size of the electric field gradient at the nucleus, with the atoms at rest and no spin. η is that tensor's asymmetry, from 0 to 1, and near 1 the sign of C_Q means little. Q is 2.85783 for ²H, −25.58 for ¹⁷O, 772 for ¹¹⁵In, 107 for ⁷¹Ga and 122 for ⁶⁷Zn, in mb (Pyykkö, Mol. Phys. 116, 1328, 2018), the last good to 8%. The cores are frozen, so their polarisation is left out. The atoms described are any H, any hydroxyl's O, the nearest metal to any H on metal and, where electrons are trapped, the nearby metal or pair of metals whose spheres gain most s electrons in r²SCAN. Beside an H, those must also match the metals that hold the electrons in our DFT code. If that leaves no O or no metal, the most changed one is added, which is that within 4 Å whose 1s level the defect moves most, up or down. In, Ga and Zn count as bonded to O within 2.65, 2.35 and 2.5 Å, and to H within 2.45, 2.2 and 2.25, and H to O within 1.3.", "film's_making": "The film is modelled by 7 cubic, periodic and stoichiometric cells of 168 atoms, with no surface and no hydrogen of their own. A learned potential cooled each from a melt, at 10 K/ps from 1,900 to 700 K, at no pressure. 1 more of this film's cells was dropped for beginning to crystallise. r²SCAN relaxed the cells to zero pressure, though a cube keeps a shear stress of about 1 GPa, and aged them: it put a vacancy (neutral, and +2) or a proton at each O, or a hydride beside each metal atom, relaxed, undid that and relaxed again, and kept any form that was over 0.04 eV lower with no O–O or metal–metal bond. A wider search can still find lower ones. A sputtered or ALD film isn't made so, and its structure may differ.", "known_errors": "Against PySCF's r²SCAN with all electrons in 11 small molecules, the gradients at In, Ga and Zn were on average 10 to 12% too small with the usual potentials, and 2 to 4% with semicore ones, which free the next s and p shells. With either they were about 4% too small at O, and 3% too large at H. In four cells of amorphous InGaZnO₄, semicore potentials raised In's by 10%, Ga's by 9% and Zn's by 4%. No value here is corrected for that. In five defects' cells with the usual potentials, a cutoff of 600 eV or four k-points moved an element's in r²SCAN by under 1% on average. No larger cell was tried, and no second code has repeated a film.", "lab_check": "Against seven measured couplings of Zn, Ga and O in crystalline oxides and hydroxides, r²SCAN's median miss was 20%, which misses our bar of 15%, LAK's 20% and HSE06's 18%. r²SCAN's were 20 to 26% too small at three Ga, 43% at the one Zn, and up to 17% too large at three O. With semicore potentials, which we tried afterwards, its median miss was 18%. We found none at In or H, or in a film.", "series": "Quadrupole couplings: oxygen vacancies in amorphous In–Ga–Zn oxide (In:Ga:Zn = 3:1:2)", "cell": {"name": "cell 1, site 120", "atoms_with_no_defect": "In36 Ga12 Zn24 O96", "side_Å": 12.97, "film's_density_g/cm³": 6.19}, "charge": "+2", "metals_about_the_vacant_site_in_the_perfect_film": "In2Zn2", "atoms_within_4_Å_of_the_defect_or_described_below,_by_their_numbers_in_this_cell,_xyz_in_Å": "the vacant site: 0.00 0.00 0.00; O 116: -1.75 0.47 0.91; Zn 51: -0.92 -1.58 1.13; In 34: 1.74 0.77 -1.40; O 107: -1.61 -1.67 -0.86; In 25: -0.57 2.17 1.14; Zn 64: -2.38 0.14 -0.88; O 158: 1.07 2.39 -0.21; O 144: 0.68 -0.68 -2.47; O 123: 0.67 -1.35 2.49; O 86: 0.46 1.36 2.69; O 103: 2.81 0.61 1.27; In 28: 0.02 -2.84 -1.41; Ga 40: 1.81 0.14 2.76; O 163: -1.88 1.48 -2.41; Zn 67: -0.72 0.31 -3.36; O 138: -0.22 -3.53 0.59; O 142: 3.49 -0.27 -1.16; O 140: -2.28 -1.69 2.54; O 91: -1.60 3.56 -0.02; Zn 48: 2.83 2.55 0.94", "nuclei": [{"nucleus": "¹⁷O of atom 107", "is": "the most changed O within 4 Å", "neighbours_(and_how_many_O_each_metal_has)": "Zn at 1.97 Å (4 O), Zn at 2.02 Å (4 O), In at 2.08 Å (5 O), Zn at 2.10 Å (5 O)", "from_the_defect_Å": 2.47, "in_the_perfect_film": "Zn at 1.89 Å (4 O), Zn at 1.92 Å (4 O), In at 2.04 Å (5 O)", "moved_from_there_Å": 0.63, "in_the_perfect_film_in_r²SCAN": {"C_Q_MHz": 4.22, "η": 0.89}, "C_Q_MHz": {"r²SCAN": -2.66, "LAK": -2.45, "HSE06": -2.83}, "η": {"r²SCAN": 0.93, "LAK": 0.98, "HSE06": 0.89}}, {"nucleus": "¹¹⁵In of atom 34", "is": "the most changed metal within 4 Å", "neighbours": "O at 2.05, 2.09, 2.09 and 2.11 Å; nearest metal Zn at 3.14 Å", "from_the_defect_Å": 2.36, "in_the_perfect_film": "O at 2.08, 2.11, 2.16, 2.16 and 2.23 Å; nearest metal Zn at 3.18 Å", "moved_from_there_Å": 0.24, "in_the_perfect_film_in_r²SCAN": {"C_Q_MHz": -130, "η": 0.65}, "C_Q_MHz": {"r²SCAN": 167, "LAK": 163, "HSE06": 179}, "η": {"r²SCAN": 0.88, "LAK": 0.9, "HSE06": 0.86}}], "other_atoms_within_4_Å": {"columns": "the atom (and its neighbours), its distance from the defect in Å, C_Q in MHz in the perfect film in r²SCAN, the same here in r²SCAN, LAK and HSE06, and η here in r²SCAN", "rows": ["O 116 (In2Zn2, was In3Zn) 2.02 1.44 2.09 1.98 2.23 0.82", "Zn 51 (5 O, was 4 O) 2.15 -7.7 13.5 13.9 13.8 0.83", "In 25 (5 O, was 6 O) 2.51 191 -242 -241 -254 0.90", "Zn 64 (4 O) 2.54 -26.4 20.5 20.9 21.0 0.66", "O 158 (In3Zn) 2.62 -1.73 -3.71 -3.50 -3.94 0.46", "O 144 (In3Zn) 2.66 -2.54 -3.23 -3.13 -3.40 0.24", "O 123 (InGaZn2) 2.91 2.81 -3.10 -2.90 -3.22 0.53", "O 86 (In2Ga) 3.05 3.11 4.45 4.11 4.69 0.27", "O 103 (Ga2Zn) 3.15 5.35 4.15 3.79 4.37 0.30", "In 28 (5 O) 3.17 -357 -323 -320 -343 0.24", "Ga 40 (4 O) 3.30 15.7 -13.5 -13.5 -14.1 0.91", "O 163 (Zn4) 3.40 2.23 -2.40 -2.30 -2.49 0.84", "Zn 67 (4 O) 3.45 20.4 22.6 23.1 23.0 0.63", "O 138 (In2Zn2) 3.59 2.95 3.37 3.19 3.54 0.28", "O 142 (In2Ga) 3.69 5.39 5.51 5.09 5.79 0.51", "O 140 (In2Zn) 3.81 3.75 -3.41 -3.18 -3.55 0.96", "O 91 (In4) 3.90 -2.12 -3.11 -3.01 -3.27 0.75", "Zn 48 (4 O) 3.92 21.7 23.6 24.1 23.9 0.59"]}, "run_times": ["r²SCAN ground state, with core levels and field gradients, in VASP, 2 runs (167 to 168 atoms): 529 to 629 s each on 16 vCPUs (AMD EPYC).", "LAK ground state, with core levels and field gradients, in VASP (167 atoms): 620 s on 16 vCPUs (AMD EPYC).", "HSE06 ground state, with core levels and field gradients, in VASP (167 atoms): 2,916 s on 16 vCPUs (Intel Xeon)."]}